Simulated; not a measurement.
{"formula": "Ba2Pd4InSn3", "space_group": "P-4m2", "property": "Mössbauer parameters", "of": {"nucleus": "119Sn"}, "method": {"name": "r²SCAN", "program": "dft", "known_error": "In our tests its isomer shifts missed 27 measured ones by 0.12 mm/s on average, and its splittings were typically a quarter off, and too large for tin(II)."}, "notes": ["The parameters are for atoms at rest. Velocities are for the γ ray of 23.87 keV. The splitting has the sign of eQVzz, for the excited level's tabulated quadrupole moment Q of −132 mb (Stone, IAEA, INDC(NDS)-0833, 2021). A site's number counts its element's sites in the structure's order.", "The isomer shift is against CaSnO₃ or SnO₂, from the density at the nucleus by a straight line that is fitted to the measured shifts of 27 sites. How well it ranks similar crystals hasn't been tested.", "Spin–orbit coupling is left out, which can move the gradients at and beside In and Sn. In our tests it moved some heavy elements' by next to nothing, and Bi's in Bi₂Se₃ by over half."], "values": {"sites": {"Sn1": {"isomer_shift_mm_per_s": 1.94, "quadrupole_splitting_mm_per_s": 0.81, "Vzz_1e21_V_per_m2": -9.72, "asymmetry": 0, "Vzz_axis": "along c"}, "Sn2": {"isomer_shift_mm_per_s": 1.91, "quadrupole_splitting_mm_per_s": 0.1, "Vzz_1e21_V_per_m2": -1.15, "asymmetry": 0.05, "Vzz_axis": "along c (towards a neighbouring Pd)"}}, "mean_isomer_shift_mm_per_s": 1.92}, "structure": {"cell": {"a": 4.768, "c": 10.784}, "sites": [["Ba", "2g", 0, 0.5, 0.2453], ["Pd", "1a", 0, 0, 0], ["Pd", "1b", 0.5, 0.5, 0], ["Pd", "2g", 0, 0.5, 0.6293], ["In", "1c", 0.5, 0.5, 0.5], ["Sn", "1d", 0, 0, 0.5], ["Sn", "2g", 0, 0.5, 0.8829]], "relaxed_in": "r²SCAN", "starting_structure": "a calculated one from the Alexandria database"}, "ground_state": {"method": "r²SCAN", "program": "dft", "energy_above_hull_meV_per_atom": 1, "magnetic_order": "none"}, "notes_on_the_results": {"notes": ["At Sn2, a coarser mesh of k-points changes the quadrupole splitting by 0.01 mm/s.", "By Löwdin's projections, Sn1's valence shell holds 1.37 s and 2.69 p electrons, of which the p orbital along the axis of Vzz holds 0.99 electrons, and the two across it 0.85 each on average; Sn2's valence shell holds 1.40 s and 2.73 p electrons, of which the p orbital along the axis of Vzz holds 0.92 electrons, and the two across it 0.90 each on average. These counts move charge from anions to cations, so they compare only between sites with like neighbours, and to about 0.03 electron. In our tests an imbalance of under 0.2 electron followed the gradient poorly. In a few test crystals an s electron was worth about +3.6 mm/s of shift, and a p electron −0.4."]}, "run_times": {"this_property": ["r²SCAN single point with electric field gradients, 2 runs (10 atoms): 22 s (768 k-points) and 31 s (1,620 k-points) on 16 vCPUs (AMD EPYC).", "r²SCAN single point (10 atoms, 384 k-points): 52 s on 4 vCPUs (AMD EPYC).", "Together these used 18 vCPU-minutes."]}}